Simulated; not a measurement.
{"formula": "Hg2VO3(PO4)", "space_group": "Cm", "property": "band gap", "method": {"name": "HSE06, without phonons or spin–orbit coupling, but for the values that name the coupling", "program": "dft", "known_error": "In our tests on 25 oxides of early transition metals to which it gave 2 to 4 eV, HSE06 missed the measured gap, mostly an edge of absorption, by 0.4 eV on average, and was usually too wide."}, "notes": ["HSE06's band edges were sought on its k-mesh, at points where the ground state's bands lie at or near their edges, and where its own levels pointed to a narrower gap. So a place that symmetry doesn't fix is usually taken from those bands, and is only rough.", "The change that spin–orbit coupling makes to the gap is from HSE06 made self-consistent with it.", "Coordinates of k are in the reciprocal axes of the conventional cell."], "structure": {"cell": {"a": 7.193, "b": 9.083, "c": 4.808, "beta": 103.36}, "sites": [["Hg", "4b", 0, 0.1968, 0], ["V", "2a", 0.3021, 0, 0.5783], ["P", "2a", 0.7286, 0, 0.4043], ["O", "2a", 0.1397, 0, 0.2608], ["O", "2a", 0.5347, 0, 0.5029], ["O", "2a", 0.8912, 0, 0.6736], ["O", "4b", 0.2338, 0.3597, 0.2282], ["O", "4b", 0.2761, 0.152, 0.7671]], "relaxed_in": "r²SCAN", "starting_structure": "a calculated one from the Open Quantum Materials Database"}, "values": {"band_gap_eV": 3.38, "gap_type": "indirect", "valence_top_at": "zone-boundary point k = (0, 0, 0.5)", "conduction_bottom_at": "Γ", "least_direct_gap_eV": 3.9, "least_direct_gap_at": "near k = (0, 0.12, 0.5)", "band_gap_with_spin_orbit_eV": 3.34, "least_direct_gap_with_spin_orbit_eV": 3.83}, "ground_state": {"method": "r²SCAN", "program": "dft", "energy_above_hull_meV_per_atom": 13, "band_gap_eV": 2.3, "band_gap_with_spin_orbit_eV": 2.26, "magnetic_order": "none"}, "run_times": {"this_property": ["HSE06 single point with band energies, 2 runs (11 atoms): 13 s (24 k-points, bands at 2 k-points) and 29 s (75 k-points, bands at 8 k-points) on 16 vCPUs (Intel Xeon).", "HSE06+SOC single point with band energies (11 atoms, 24 k-points, bands at 2 k-points): 1.9 min on 16 vCPUs (Intel Xeon).", "Together these used 41 vCPU-minutes."]}}